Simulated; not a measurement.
{"formula": "Li3Al2", "space_group": "R-3m", "property": "cell", "units": {"volume": "Å³ per atom", "a": "Å", "c": "Å"}, "notes": ["A calculated cell leaves out zero-point and thermal expansion, unless its method names them.", "The starting structure is a calculated one from the Materials Project, with 5 atoms in the primitive cell.", "A method without structure_from relaxed the crystal itself. Its time sums all of its runs on this crystal, with any search of magnetic orders. A method with structure_from starts from that ground state, whose runs its time leaves out, and so does one with relaxed_again_from, which then relaxes the crystal by its own method. Runs on elements and free atoms, which many crystals share, are mostly left out too. Machines differ, so like runs' times can differ severalfold. K-points are counted before symmetry."], "calculated": {"learned potentials": [{"method": "MACE-MPA-0 (a learned potential that was trained on PBE), at its own relaxed structure and not DFT's", "program": "UPET 0.3.1; MACE 0.3.16; ASE 3.30", "calculation": "a look by learned potentials", "values": {"volume": 15.92}, "vCPU_hours": 0.31, "longest_run": "The learned potentials MACE-MPA-0, PET-MAD, PET-OMat and PET-OMATPES, relaxation in each (9 atoms): 42 s on 4 vCPUs (AMD EPYC)", "time_is_shared_with": ["PET-MAD", "PET-OMATPES", "PET-OMat"]}, {"method": "PET-MAD (a learned potential that was trained on r²SCAN), at its own relaxed structure and not DFT's", "program": "UPET 0.3.1; MACE 0.3.16; ASE 3.30", "calculation": "a look by learned potentials", "values": {"volume": 16.35}, "vCPU_hours": 0.31, "longest_run": "The learned potentials MACE-MPA-0, PET-MAD, PET-OMat and PET-OMATPES, relaxation in each (9 atoms): 42 s on 4 vCPUs (AMD EPYC)", "time_is_shared_with": ["PET-OMATPES", "PET-OMat", "MACE-MPA-0"]}, {"method": "PET-OMat (a learned potential that was trained on PBE), at its own relaxed structure and not DFT's", "program": "UPET 0.3.1; MACE 0.3.16; ASE 3.30", "calculation": "a look by learned potentials", "values": {"volume": 16.1}, "vCPU_hours": 0.31, "longest_run": "The learned potentials MACE-MPA-0, PET-MAD, PET-OMat and PET-OMATPES, relaxation in each (9 atoms): 42 s on 4 vCPUs (AMD EPYC)", "time_is_shared_with": ["PET-MAD", "PET-OMATPES", "MACE-MPA-0"]}, {"method": "PET-OMATPES (a learned potential that was trained on r²SCAN), at its own relaxed structure and not DFT's", "program": "UPET 0.3.1; MACE 0.3.16; ASE 3.30", "calculation": "a look by learned potentials", "values": {"volume": 16.06}, "vCPU_hours": 0.31, "longest_run": "The learned potentials MACE-MPA-0, PET-MAD, PET-OMat and PET-OMATPES, relaxation in each (9 atoms): 42 s on 4 vCPUs (AMD EPYC)", "time_is_shared_with": ["PET-MAD", "PET-OMat", "MACE-MPA-0"]}], "the local density approximation": [{"method": "LDA", "program": "our DFT code", "values": {"volume": 15.2, "a": 4.372, "c": 13.78}, "vCPU_hours": 0.037, "longest_run": "Our DFT code, LDA relaxation (5 atoms, 11×11×11 k-mesh, 4 steps): 7 s on 4 vCPUs (Intel Xeon)"}], "GGAs": [{"method": "AM05", "program": "VASP 6.6.1", "values": {"volume": 15.88, "a": 4.435, "c": 13.984}}, {"method": "BLYP", "program": "our DFT code", "values": {"volume": 16.59, "a": 4.493, "c": 14.235}, "vCPU_hours": 0.041, "longest_run": "Our DFT code, BLYP relaxation (5 atoms, 675 k-points, 6 steps): 7 s on 4 vCPUs (AMD EPYC)"}, {"method": "PBE", "program": "VASP 6.6.1", "values": {"volume": 16.13, "a": 4.458, "c": 14.054}}, {"method": "PBE", "program": "our DFT code", "values": {"volume": 16.15, "a": 4.454, "c": 14.094}, "vCPU_hours": 0.04, "longest_run": "Our DFT code, PBE relaxation (5 atoms, 675 k-points, 5 steps): 8 s on 4 vCPUs (Intel Xeon)"}, {"method": "PBEsol", "program": "our DFT code", "values": {"volume": 15.87, "a": 4.43, "c": 14.011}, "vCPU_hours": 0.038, "longest_run": "Our DFT code, PBEsol relaxation (5 atoms, 675 k-points, 6 steps): 7 s on 4 vCPUs (AMD EPYC)"}, {"method": "PBEsol", "program": "VASP 6.6.1", "values": {"volume": 15.88, "a": 4.435, "c": 13.978}}, {"method": "revPBE", "program": "our DFT code", "values": {"volume": 16.62, "a": 4.493, "c": 14.259}, "vCPU_hours": 0.044, "longest_run": "Our DFT code, revPBE relaxation (5 atoms, 11×11×11 k-mesh, 4 steps): 8 s on 4 vCPUs (Intel Xeon)"}, {"method": "RPBE", "program": "our DFT code", "values": {"volume": 16.67, "a": 4.498, "c": 14.275}, "vCPU_hours": 0.046, "longest_run": "Our DFT code, RPBE relaxation (5 atoms, 11×11×11 k-mesh, 4 steps): 9 s on 4 vCPUs (Intel Xeon)"}], "GGAs with dispersion forces": [{"method": "BEEF-vdW", "program": "VASP 6.6.1", "values": {"volume": 15.93, "a": 4.443, "c": 13.975}}, {"method": "optB86b-vdW", "program": "VASP 6.6.1", "values": {"volume": 16.07, "a": 4.454, "c": 14.03}}, {"method": "optB88-vdW", "program": "VASP 6.6.1", "values": {"volume": 16.12, "a": 4.459, "c": 14.043}}, {"method": "PBE+D3", "program": "our DFT code", "values": {"volume": 15.06, "a": 4.364, "c": 13.699}, "vCPU_hours": 0.038, "longest_run": "Our DFT code, PBE+D3 relaxation (5 atoms, 11×11×11 k-mesh, 4 steps): 8 s on 4 vCPUs (Intel Xeon)"}, {"method": "rev-vdW-DF2", "program": "VASP 6.6.1", "values": {"volume": 16.03, "a": 4.451, "c": 14.015}}, {"method": "revPBE+D3", "program": "our DFT code", "values": {"volume": 14.51, "a": 4.312, "c": 13.521}, "vCPU_hours": 0.042, "longest_run": "Our DFT code, revPBE+D3 relaxation (5 atoms, 1,600 k-points, 4 steps): 8 s on 4 vCPUs (Intel Xeon)"}, {"method": "rVV10", "program": "VASP 6.6.1", "values": {"volume": 15.99, "a": 4.449, "c": 13.991}}, {"method": "vdW-DF-cx", "program": "VASP 6.6.1", "values": {"volume": 16.28, "a": 4.47, "c": 14.114}}, {"method": "vdW-DF2", "program": "VASP 6.6.1", "values": {"volume": 16.37, "a": 4.484, "c": 14.105}}, {"method": "vdW-DF3-opt2", "program": "VASP 6.6.1", "values": {"volume": 15.91, "a": 4.441, "c": 13.973}}], "meta-GGAs": [{"method": "LAK", "program": "VASP 6.6.1", "values": {"volume": 15.96, "a": 4.441, "c": 14.017}}, {"method": "MS2", "program": "VASP 6.6.1", "values": {"volume": 15.91, "a": 4.436, "c": 14.003}}, {"method": "r²SCAN", "program": "our DFT code", "values": {"volume": 16.18, "a": 4.45, "c": 14.153}, "vCPU_hours": 0.053, "longest_run": "Our DFT code, r²SCAN relaxation (5 atoms, 11×11×11 k-mesh, 4 steps): 6 s on 16 vCPUs (AMD EPYC)"}, {"method": "r²SCAN", "program": "VASP 6.6.1", "values": {"volume": 16.19, "a": 4.457, "c": 14.115}}, {"method": "r²SCAN", "program": "ABINIT 10.8.3", "values": {"volume": 16.19, "a": 4.457, "c": 14.115}}, {"method": "r²SCAN+D3", "program": "our DFT code", "values": {"volume": 15.67, "a": 4.409, "c": 13.961}, "vCPU_hours": 0.067, "longest_run": "Our DFT code, r²SCAN+D3 relaxation (5 atoms, 675 k-points, 6 steps): 7 s on 4 vCPUs (Intel Xeon)"}, {"method": "r²SCAN+D4", "program": "our DFT code", "values": {"volume": 16.02, "a": 4.438, "c": 14.09}, "vCPU_hours": 0.058, "longest_run": "Our DFT code, r²SCAN+D4 relaxation (5 atoms, 675 k-points, 5 steps): 8 s on 4 vCPUs (AMD EPYC)"}, {"method": "r²SCAN+rVV10", "program": "our DFT code", "values": {"volume": 16.1, "a": 4.444, "c": 14.118}, "vCPU_hours": 0.066, "longest_run": "Our DFT code, r²SCAN+rVV10 single point (5 atoms, 11×11×11 k-mesh): 6 s on 4 vCPUs (Intel Xeon)"}, {"method": "SCAN", "program": "VASP 6.6.1", "values": {"volume": 16.1, "a": 4.448, "c": 14.096}}], "hybrid functionals": [{"method": "B3LYP", "program": "our DFT code", "values": {"volume": 16.32, "a": 4.451, "c": 14.264}, "vCPU_hours": 0.28, "longest_run": "Our DFT code, B3LYP relaxation (5 atoms, 196 k-points, 4 steps): 51 s on 16 vCPUs (AMD EPYC)"}, {"method": "HSE06", "program": "our DFT code", "values": {"volume": 16.09, "a": 4.433, "c": 14.177}, "vCPU_hours": 0.61, "longest_run": "Our DFT code, HSE06 relaxation (5 atoms, 196 k-points, 4 steps): 2.1 min on 16 vCPUs (Intel Xeon)"}, {"method": "HSE06", "program": "VASP 6.6.1", "values": {"volume": 15.99, "a": 4.436, "c": 14.069}}, {"method": "HSE06+D3", "program": "our DFT code", "values": {"volume": 14.76, "a": 4.325, "c": 13.669}, "vCPU_hours": 0.31, "longest_run": "Our DFT code, HSE06+D3 relaxation (5 atoms, 196 k-points, 6 steps): 53 s on 16 vCPUs (AMD EPYC)"}, {"method": "HSEsol", "program": "our DFT code", "values": {"volume": 15.89, "a": 4.415, "c": 14.113}, "vCPU_hours": 0.3, "longest_run": "Our DFT code, HSEsol relaxation (5 atoms, 196 k-points, 4 steps): 55 s on 16 vCPUs (Intel Xeon)"}, {"method": "PBE0", "program": "our DFT code", "values": {"volume": 16.05, "a": 4.43, "c": 14.171}, "vCPU_hours": 0.22, "longest_run": "Our DFT code, PBE0 relaxation (5 atoms, 196 k-points, 4 steps): 36 s on 16 vCPUs (AMD EPYC)"}, {"method": "r²SCAN0", "program": "our DFT code", "values": {"volume": 16.1, "a": 4.428, "c": 14.225}, "vCPU_hours": 0.26, "longest_run": "Our DFT code, r²SCAN0 relaxation (5 atoms, 196 k-points, 4 steps): 45 s on 16 vCPUs (AMD EPYC)"}, {"method": "r²SCANh", "program": "our DFT code", "values": {"volume": 16.16, "a": 4.439, "c": 14.207}, "vCPU_hours": 0.27, "longest_run": "Our DFT code, r²SCANh relaxation (5 atoms, 196 k-points, 4 steps): 47 s on 16 vCPUs (AMD EPYC)"}]}, "without_a_value": [{"methods": ["revTPSS in VASP"], "why": "Our set-up doesn't run it."}, {"methods": ["r²SCAN-L in VASP"], "why": "Our set-up doesn't run it."}, {"methods": ["OFR2 in VASP"], "why": "Our set-up doesn't run it."}]}